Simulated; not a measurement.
{"series": "Ti(CH3CH(CH2)O)(CH3CH(CH3)O)3* → Ti(CH3CH(CH3)O)3* + CH3CH(CH2)O*, on the clean faces of conductors", "what_changes": "the face", "about": "These values are gathered from the members' own records, and the series may have further members that aren't given here. A pair of members is compared in the methods that have both. The methods disagree on it if two put it in opposite orders, each by more than any stated margin, and it's otherwise too close to tell if one is within that margin. Signs are counted likewise. A percentage is null where the mean size is within the margin. Agreement between methods doesn't show that they're right.", "quantities": [{"quantity": "the reaction's energy, in eV", "methods_and_checks": ["Plane-wave PAW DFT. rev-vdW-DF2 made the structures and vibrations, from starts that learned potentials proposed, and r²SCAN+rVV10, optB88-vdW and RPBE are single points on those structures. optB88-vdW is close kin to rev-vdW-DF2, so their agreement shows little, and RPBE has no dispersion, so it binds large fragments too weakly. A star marks what is adsorbed. Each fragment is alone in its cell on a clean face, where a film that grows is crowded and rough. Energies are electronic, with no zero-point energy unless they say so. Against 9 binding energies of H, O and small molecules on Ru, Rh and Ir, derived from measurements, the mean absolute error was 0.33 eV (29% of the mean size) in rev-vdW-DF2, 0.49 (43%) in r²SCAN+rVV10, 0.33 (29%) in optB88-vdW and 0.29 (25%) in RPBE. In rev-vdW-DF2, all of them were too strong. RPBE's error is mostly that of NH₃ and two alkanes, which it binds too weakly or not at all. In rev-vdW-DF2, 7 differences between them of over 0.2 eV (0.61 on average) were 25% off, and 100% had the right sign. So rev-vdW-DF2 missed our pass mark (0.2 eV and 25%, with differences under 50% off and 85% right in sign). Trends between faces are barely tested. No measured case had a halogen, a precursor or a large ligand, or was on Mo or a compound. In all 26 whole reactions that were checked against tabulated enthalpies (of metal halides, carbonyls and RuO₄), all four methods put the way from the gaseous precursor to the film too far uphill, by a mean 1.6 to 1.9 eV a molecule (47% to 57% of the mean size). Their spread doesn't show this error, and how it's shared among the steps is unknown."], "members": [{"member": "C54-TiSi₂(131)", "rev-vdW-DF2": -1.42, "r²SCAN+rVV10": -1.41, "optB88-vdW": -1.38, "RPBE": -1.85}, {"member": "Ti₅Si₃(0001)", "note": "Ti(CH3CH(CH2)O)(CH3CH(CH3)O)3* has no spin in r²SCAN+rVV10, which would make the slab a stronger magnet. Its energy includes rev-vdW-DF2's change with spin less the clean slab's, of -0.01 eV. Ti(CH3CH(CH2)O)(CH3CH(CH3)O)3* had the program's warning on its electronic state: changed order, unconfirmed state. Ti(CH3CH(CH3)O)3* has no spin in r²SCAN+rVV10, which would make the slab a stronger magnet. Its energy includes rev-vdW-DF2's change with spin less the clean slab's, of 0.00 eV. Ti(CH3CH(CH3)O)3* had the program's warning on its electronic state: unconfirmed state. CH3CH(CH2)O* has no spin in r²SCAN+rVV10, which would make the slab a stronger magnet. Its energy includes rev-vdW-DF2's change with spin less the clean slab's, of -0.02 eV. CH3CH(CH2)O* had the program's warning on its electronic state: unconfirmed state.", "rev-vdW-DF2": -1.02, "r²SCAN+rVV10": -1.04, "optB88-vdW": -0.9, "RPBE": -1.06}], "agreement": {"margin": 0.05, "all methods but RPBE": {"on_each_member's_sign": {"agree": 2, "disagree": 0}, "on_each_pair's_order": {"agree": 1, "disagree": 0}}, "all methods": {"on_each_member's_sign": {"agree": 2, "disagree": 0}, "on_each_pair's_order": {"agree": 1, "disagree": 0}}, "r²SCAN+rVV10 against rev-vdW-DF2": {"on_each_member's_sign": {"agree": 2, "disagree": 0}, "on_each_pair's_order": {"agree": 1, "disagree": 0}, "mean_difference": -0.005, "mean_absolute_difference_as_percent_of_the_mean_size": 1.2, "mean_absolute_difference_in_changes_between_members_as_percent_of_their_mean_size": 7.5}, "optB88-vdW against rev-vdW-DF2": {"on_each_member's_sign": {"agree": 2, "disagree": 0}, "on_each_pair's_order": {"agree": 1, "disagree": 0}, "mean_difference": 0.08, "mean_absolute_difference_as_percent_of_the_mean_size": 6.6, "mean_absolute_difference_in_changes_between_members_as_percent_of_their_mean_size": 20.0}, "RPBE against rev-vdW-DF2": {"on_each_member's_sign": {"agree": 2, "disagree": 0}, "on_each_pair's_order": {"agree": 1, "disagree": 0}, "mean_difference": -0.235, "mean_absolute_difference_as_percent_of_the_mean_size": 19.3, "mean_absolute_difference_in_changes_between_members_as_percent_of_their_mean_size": 97.5}}}, {"quantity": "the barrier, as the rise from the reactants to the highest of them, the top and the products, in eV", "methods_and_checks": ["Plane-wave PAW DFT. rev-vdW-DF2 made the structures and vibrations, from starts that learned potentials proposed, and r²SCAN+rVV10, optB88-vdW and RPBE are single points on those structures. optB88-vdW is close kin to rev-vdW-DF2, so their agreement shows little, and RPBE has no dispersion, so it binds large fragments too weakly. A star marks what is adsorbed. Each fragment is alone in its cell on a clean face, where a film that grows is crowded and rough. Energies are electronic, with no zero-point energy unless they say so. Against 15 barriers of small molecules on Ru, Rh, Ir and NiAl, derived from measurements (three are those of functionals that match molecular beams, one of them RPBE), the mean absolute error was 0.41 eV (46% of the mean size) in rev-vdW-DF2, 0.50 (55%) in r²SCAN+rVV10, 0.35 (39%) in optB88-vdW and 0.16 (18%) in RPBE. On average rev-vdW-DF2 put the 7 from the gas 0.56 eV (77%) too low, the 5 splittings on the surface 0.29 eV (31%) too low and the 3 recombinations 0.28 eV (22%) too high. In rev-vdW-DF2, 29 differences between them of over 0.2 eV (0.87 on average) were 58% off, and 86% had the right sign. So rev-vdW-DF2 missed our pass mark (0.2 eV and 25%, with differences under 50% off and 85% right in sign). RPBE met it. Trends between faces are barely tested. No measured case had a halogen, a precursor or a large ligand, or was on Mo or a silicide. In all 26 whole reactions that were checked against tabulated enthalpies (of metal halides, carbonyls and RuO₄), all four methods put the way from the gaseous precursor to the film too far uphill, by a mean 1.6 to 1.9 eV a molecule (47% to 57% of the mean size). Their spread doesn't show this error, and how it's shared among the steps is unknown."], "members": [{"member": "C54-TiSi₂(131)", "note": "On a rigid slab the saddle has no imaginary mode, so its lowest one is left out of the rates.", "rev-vdW-DF2": 0.1, "r²SCAN+rVV10": 0.18, "optB88-vdW": 0.06, "RPBE": 0.25}, {"member": "Ti₅Si₃(0001)", "note": "Ti(CH3CH(CH2)O)(CH3CH(CH3)O)3* has no spin in r²SCAN+rVV10, which would make the slab a stronger magnet. Its energy includes rev-vdW-DF2's change with spin less the clean slab's, of -0.01 eV. Ti(CH3CH(CH2)O)(CH3CH(CH3)O)3* had the program's warning on its electronic state: changed order, unconfirmed state. Ti(CH3CH(CH3)O)3* has no spin in r²SCAN+rVV10, which would make the slab a stronger magnet. Its energy includes rev-vdW-DF2's change with spin less the clean slab's, of 0.00 eV. Ti(CH3CH(CH3)O)3* had the program's warning on its electronic state: unconfirmed state. CH3CH(CH2)O* has no spin in r²SCAN+rVV10, which would make the slab a stronger magnet. Its energy includes rev-vdW-DF2's change with spin less the clean slab's, of -0.02 eV. CH3CH(CH2)O* had the program's warning on its electronic state: unconfirmed state. The top has no spin in r²SCAN+rVV10, which would make the slab a stronger magnet. Its energy includes rev-vdW-DF2's change with spin less the clean slab's, of -0.02 eV. The top had the program's warning on its electronic state: changed order, unconfirmed state. ", "rev-vdW-DF2": 0.27, "r²SCAN+rVV10": 0.31, "optB88-vdW": 0.32, "RPBE": 0.0}], "agreement": {"margin": 0.05, "all methods but RPBE": {"on_each_member's_sign": {"agree": 2, "disagree": 0}, "on_each_pair's_order": {"agree": 1, "disagree": 0}}, "all methods": {"on_each_member's_sign": {"agree": 1, "disagree": 0, "too_close_to_tell": 1}, "on_each_pair's_order": {"agree": 0, "disagree": 1}}, "r²SCAN+rVV10 against rev-vdW-DF2": {"on_each_member's_sign": {"agree": 2, "disagree": 0}, "on_each_pair's_order": {"agree": 1, "disagree": 0}, "mean_difference": 0.06, "mean_absolute_difference_as_percent_of_the_mean_size": 32.4, "mean_absolute_difference_in_changes_between_members_as_percent_of_their_mean_size": 23.5}, "optB88-vdW against rev-vdW-DF2": {"on_each_member's_sign": {"agree": 2, "disagree": 0}, "on_each_pair's_order": {"agree": 1, "disagree": 0}, "mean_difference": 0.005, "mean_absolute_difference_as_percent_of_the_mean_size": 24.3, "mean_absolute_difference_in_changes_between_members_as_percent_of_their_mean_size": 52.9}, "RPBE against rev-vdW-DF2": {"on_each_member's_sign": {"agree": 1, "disagree": 0, "too_close_to_tell": 1}, "on_each_pair's_order": {"agree": 0, "disagree": 1}, "mean_difference": -0.06, "mean_absolute_difference_as_percent_of_the_mean_size": 113.5, "mean_absolute_difference_in_changes_between_members_as_percent_of_their_mean_size": 247.1}}}]}